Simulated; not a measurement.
{"property": "how strain changes a hop's barrier", "host": "4H-SiC", "formula": "SiC", "defect": "an interstitial Ga", "symbol": "Ga_i", "method": "Plane-wave PAW DFT, in a supercell of 160 sites with one k-point away from Γ, Gaussian smearing of 0.01 eV and no symmetry, at 0 K and without vibrations, dispersion or spin–orbit coupling. The starts are the lowest form and the highest saddle of the lowest path for long-range travel that a search with elastic bands had found in r²SCAN, without strain and with an older build. r²SCAN relaxed the atoms to 0.005 eV/Å without strain, and to 0.01 at each strain of the series. The saddle, to twice those forces, came from a minimum-mode search that tested its curvature and order once but not its ends, and was mostly followed by relaxations across that mode and our own Newton steps along it. HSE06 and PBEsol each moved the atoms again, without strain. Each method has its own lattice and elastic constants, and its cutoff's middle is 450 eV in r²SCAN, 390 eV in HSE06 and 390 eV in PBEsol. Each relaxed cell was searched for lower electronic states. A strained one starts from the unstrained structure and magnetic order, so another form may come lower under strain. Dipoles come from the stress less the perfect supercell's, averaged over the defect's own symmetry. Charged formation energies have Kumagai and Oba's correction, with r²SCAN's static permittivity and its slope in the strain. Their dipoles take the band edge's own slope, in place of the program's estimated offset. A barrier is a plain difference of energies.", "known_error": "This kind missed its check against measurements. The main methods missed five measured migration volumes, all small, by 93% of their mean size on average. Only one was in a host with a gap, germanium, where r²SCAN has the right sign but over twice the size. No saddle's anisotropy was checked. A migration volume can depend on the supercell's size, mostly in oxides and Ge. In r²SCAN a larger supercell changed 13 of 77 migration volumes by over 10% and 0.5 Å³, with a median of 19% among those. Ten of them were among the 32 in oxides, and two among the five in Ge.", "definitions": "Strain and stress are positive in tension. The conventional cell's a lies along x and its b in the plane of x and y, and tensors are listed as xx, yy, zz, yz, xz and xy. The elastic dipole is minus the formation energy's slope in the strain, with the atoms' chemical potentials fixed. The relaxation volume is that energy's slope in the pressure, where 1 Å³ is 6.24 meV/GPa. It's the crystal's change of volume at a fixed number of sites. An atom's listed neighbours are only its nearest, and may leave out bonds that are over about a tenth longer. A charged defect's values depend on where its electrons go, and have the Fermi level tied to the valence band's top unless they name the conduction band. Where a strain splits either edge, dipoles and slopes take its mean. The barrier is the saddle's energy over the lowest form's, which needn't lie beside it, and leaves out the defect's formation. The migration dipole is the saddle's less the mean over the lowest form's orientations, and a positive migration volume means that pressure raises the barrier. Under biaxial strain the crystal is a film on the named plane with a free face, and under uniaxial stress a bar along the named direction with free sides, both by linear elasticity. Slopes are for the printed orientation under each equivalent plane or direction. The series takes at each sign the one that lowers the energy most, as if the defect could turn, and does so for the form and the saddle separately, so it gives the easiest copy of this hop, which needn't be enough for long-range travel. The barrier's slopes hold only while a strain splits the lowest form's orientations by less than kT.", "notes": ["In its lowest form the added Ga has taken a site of Si, and the atom between the sites is the Si that it ousted.", "Another path's top lay within 0.15 eV of this saddle, and could come lower under strain.", "This charge needn't be the stable one at a given Fermi level.", "Without strain, one such path runs only within one plane, or any equivalent one, and the search found none as low that spreads further.", "At a biaxial strain of -2% in r²SCAN, the saddle may have changed its form, as an atom moved 0.43 Å."], "host_crystal": {"space_group": "P6_3mc", "a_b_c_Å": {"r²SCAN": [3.078, 3.078, 10.077], "HSE06": [3.073, 3.073, 10.056], "PBEsol": [3.078, 3.078, 10.075]}, "volume_per_atom_Å3": {"r²SCAN": 10.33, "HSE06": 10.28, "PBEsol": 10.33}, "bulk_modulus_GPa": {"r²SCAN": 227, "HSE06": 233, "PBEsol": 222}, "elastic_constants_in_r²SCAN_GPa": {"C11": 524, "C12": 108, "C13": 51, "C33": 573, "C44": 172, "C66": 208}, "band_gap_eV": {"r²SCAN": 2.61, "HSE06": 3.15, "PBEsol": 2.12}, "gap_under_pressure_meV_per_GPa": {"r²SCAN": 2.2, "HSE06": 2.4, "PBEsol": 1.1}}, "lowest_form": {"charge": 1, "net_spin_μB": 0, "structure_in_r²SCAN": {"point_group_within_0.1_Å": "m", "in_words": "One Ga has 2 C at 1.90 to 1.91 Å, 2 C at 2.17 to 2.19 Å and 1 Si at 2.36 Å, and lies 0.30 Å from a site of Si, which in the perfect crystal has 4 neighbours at a mean 1.89 Å. One Si lies between the sites, with 3 C at 1.84 to 1.88 Å, 5 Si at 2.31 to 2.36 Å and 1 Ga at 2.36 Å.", "nearest_atoms_Å": ["Ga 0.00 0.98 0.66", "Si 0.00 -0.98 -0.66", "C 1.61 -0.23 -0.17", "C -1.61 -0.23 -0.17", "C -0.01 -2.78 -0.13", "C 0.00 0.74 2.55", "C 0.00 2.67 -0.21", "Si 1.56 -0.16 -2.16", "Si -1.56 -0.16 -2.16", "Si 0.00 -2.79 -2.15", "Si 1.70 -2.01 0.59", "Si -1.71 -2.01 0.59"]}, "Bader_charges_and_volumes_in_r²SCAN": "Ga +1.27 e and 9.7 Å³; Si +1.75 e and 6.5 Å³; the perfect host's C -2.89 e and 16.4 Å³; the perfect host's Si +2.89 e and 4.2 Å³", "elastic_dipole_eV": {"r²SCAN": [18.8, 19.3, 26.1, -0.6, 0.0, 0.0], "HSE06": [19.0, 19.7, 26.2, -0.5, 0.0, 0.0], "PBEsol": [18.9, 19.1, 24.2, -0.4, 0.0, 0.0]}, "relaxation_volume_Å3": {"r²SCAN": 15.1, "HSE06": 14.9, "PBEsol": 15.0}, "relaxation_volume_with_the_Fermi_level_at_the_conduction_band_Å3": {"r²SCAN": 15.5, "HSE06": 15.3, "PBEsol": 15.2}}, "saddle": {"charge": 1, "net_spin_μB": 0, "structure_in_r²SCAN": {"point_group_within_0.1_Å": "1", "in_words": "One Ga has 2 C at 1.81 to 1.95 Å and 1 Si at 2.18 Å, and lies 0.82 Å from a site of Si, which in the perfect crystal has 4 neighbours at a mean 1.89 Å. One Si lies between the sites, with 2 C at 1.80 to 1.88 Å, 1 Ga at 2.18 Å, 2 Si at 2.20 to 2.23 Å and 1 Si at 2.38 Å. The host's other largest moves are C by 0.38 Å.", "nearest_atoms_Å": ["Si 0.23 0.44 -0.97", "Ga -0.23 -0.44 0.97", "C 1.82 1.00 -0.33", "C 0.15 0.00 2.68", "C -1.44 0.94 -0.27", "C 0.13 -1.93 -0.23", "Si 1.90 0.92 -2.33", "Si -1.51 0.87 -2.29", "Si 0.16 -1.64 -2.12"]}, "Bader_charges_and_volumes_in_r²SCAN": "Ga +1.09 e and 10.1 Å³; Si +1.49 e and 7.4 Å³", "elastic_dipole_eV": {"r²SCAN": [21.1, 19.6, 32.6, -1.7, -2.4, 2.1], "HSE06": [21.5, 19.6, 31.9, -1.6, -2.4, 2.4], "PBEsol": [21.4, 19.8, 28.7, -1.3, -2.2, 2.1]}, "relaxation_volume_Å3": {"r²SCAN": 17.3, "HSE06": 16.8, "PBEsol": 16.8}, "relaxation_volume_with_the_Fermi_level_at_the_conduction_band_Å3": {"r²SCAN": 17.6, "HSE06": 17.2, "PBEsol": 17.0}}, "hop": {"largest_moves_between_its_ends": "Ga by (1.0, 0.2, -0.5) Å and Si by (-0.1, 0.7, -0.5) Å", "barrier_eV": {"r²SCAN": 1.78, "HSE06": 1.83, "PBEsol": 1.65}, "migration_dipole_eV": {"r²SCAN": [2.0, 0.6, 6.4, -1.7, -2.4, 2.1], "HSE06": [2.2, 0.3, 5.7, -1.6, -2.4, 2.4], "PBEsol": [2.4, 0.8, 4.5, -1.3, -2.2, 2.1]}, "migration_volume_Å3": {"r²SCAN": 2.1, "HSE06": 1.9, "PBEsol": 1.9}, "slopes_of_the_barrier": {"meV_per_%_of_biaxial_strain": {"(0 0 1)": {"r²SCAN": -15, "HSE06": -13, "PBEsol": -22}}, "meV_per_%_of_strain_under_uniaxial_stress": {"[1 0 0]": {"r²SCAN": -14, "HSE06": -17, "PBEsol": -19}, "[1 1 0]": {"r²SCAN": -23, "HSE06": -24, "PBEsol": -26}, "[0 1 0]": {"r²SCAN": 20, "HSE06": 25, "PBEsol": 19}}}, "classical_rates_with_an_assumed_prefactor_of_1e13_per_s": {"at_400_°C": {"log10_of_hops_per_s": {"r²SCAN": -0.3, "HSE06": -0.7, "PBEsol": 0.6}, "factor_at_1_GPa_of_pressure": {"r²SCAN": 0.79, "HSE06": 0.82, "PBEsol": 0.82}, "range_of_the_methods_in_decades": 1.3}, "at_1000_°C": {"log10_of_hops_per_s": {"r²SCAN": 5.9, "HSE06": 5.7, "PBEsol": 6.5}, "factor_at_1_GPa_of_pressure": {"r²SCAN": 0.88, "HSE06": 0.9, "PBEsol": 0.9}, "range_of_the_methods_in_decades": 0.7}}}, "agreement_of_the_methods": "Each of the defect's volumes and slopes has 3 methods. Of the 9 that aren't close to zero, they agree on every sign, and their range is a median 10% of the largest size.", "series_in_r²SCAN": {"hydrostatic_pressure": {"volume_change_%": [-1.5, 0.0, 1.5], "pressure_GPa": [3.51, 0.0, -3.3], "lowest_form": {"mean_distance_from_Ga_to_its_2_nearest_C_Å": [1.896, 1.905, 1.913]}, "saddle": {"mean_distance_from_Ga_to_its_2_nearest_C_Å": [1.873, 1.879, 1.885]}, "barrier_eV": [1.828, 1.782, 1.737]}, "biaxial_strain_on_(0 0 1)": {"strain_%": [-2.0, -1.0, 0.0, 1.0, 2.0], "stress_GPa": [-13.58, -6.51, 0.0, 5.98, 11.45], "volume_change_per_unit_strain": 1.82, "lowest_form": {"mean_distance_from_Ga_to_its_2_nearest_C_Å": [1.891, 1.898, 1.905, 1.912, 1.918]}, "saddle": {"mean_distance_from_Ga_to_its_2_nearest_C_Å": [1.864, 1.868, 1.879, 1.896, 1.918]}, "barrier_eV": [1.796, 1.79, 1.782, 1.764, 1.742]}, "uniaxial_stress_along_[1 0 0]_unless_another_is_named": {"strain_%": [-1.0, 0.0, 1.0], "stress_GPa": [-5.12, 0.0, 4.86], "volume_change_per_unit_strain": 0.73, "lowest_form": {"direction": ["[1 0 0]", null, "[1 1 0]"], "mean_distance_from_Ga_to_its_2_nearest_C_Å": [1.905, 1.905, 1.909]}, "saddle": {"direction": ["[0 1 0]", null, "[1 1 0]"], "mean_distance_from_Ga_to_its_2_nearest_C_Å": [1.874, 1.879, 1.887]}, "barrier_eV": [1.766, 1.782, 1.748]}}, "run_times": ["r²SCAN relaxation and search for lower states of the perfect supercell, in the DFT code (160 atoms): 68 s on 8 vCPUs (AMD EPYC).", "r²SCAN relaxation and search for lower states, in the DFT code (161 atoms): 139 s on 8 vCPUs (AMD EPYC).", "r²SCAN relaxations and searches for lower states under strain of the perfect supercell, in the DFT code, 5 runs (160 atoms): 83 to 167 s each on 8 vCPUs (AMD EPYC).", "r²SCAN relaxations and searches for lower states under strain, in the DFT code (161 atoms): 618 s on 8 vCPUs (AMD EPYC).", "r²SCAN saddle search and search for lower states, in the DFT code (161 atoms): 451 s on 8 vCPUs (AMD EPYC).", "r²SCAN saddle searches and searches for lower states under strain, in the DFT code (161 atoms): 1,691 s on 8 vCPUs (AMD EPYC).", "HSE06 relaxation and search for lower states of the perfect supercell, in the DFT code (160 atoms): 23 s on one H100.", "HSE06 relaxation and search for lower states, in the DFT code (161 atoms): 22 s on one H200.", "HSE06 saddle search and search for lower states, in the DFT code (161 atoms): 23 s on one H200.", "PBEsol relaxation and search for lower states of the perfect supercell, in the DFT code (160 atoms): 33 s on 8 vCPUs (AMD EPYC).", "PBEsol relaxation and search for lower states, in the DFT code (161 atoms): 53 s on 8 vCPUs (AMD EPYC).", "PBEsol saddle search and search for lower states, in the DFT code (161 atoms): 78 s on 8 vCPUs (AMD EPYC)."]}